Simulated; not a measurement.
{"formula": "Y6SnAs3S2", "space_group": "C2/m", "property": "electric field gradients and quadrupole couplings", "method": {"name": "r²SCAN", "program": "dft", "known_error": "In our tests on 74 crystals, 83 quadrupole couplings of various elements lay typically 10% from the measured ones, and within 25% four times in five, though small ones can be far off."}, "notes": ["The gradients are for atoms at rest. Vzz is the tensor's principal value of largest size. A coupling is the size of eQVzz/h, for the isotope's tabulated quadrupole moment Q (Stone, IAEA, INDC(NDS)-0833, 2021). A site's number counts its element's sites in the structure's order.", "Spin–orbit coupling is left out, which can move the gradients at and beside Sn. In our tests it moved some heavy elements' by next to nothing, and Bi's in Bi₂Se₃ by over half."], "caution": "Some of these results are doubtful; see the notes after them.", "values": {"sites": {"Y1": {"Vzz_1e21_V_per_m2": 0.62, "asymmetry": 0.83}, "Y2": {"Vzz_1e21_V_per_m2": -7.11, "asymmetry": 0.01}, "Y3": {"Vzz_1e21_V_per_m2": 6.9, "asymmetry": 0.03}, "Sn": {"Vzz_1e21_V_per_m2": 5.12, "asymmetry": 0.46}, "As1": {"Vzz_1e21_V_per_m2": -2.39, "asymmetry": 0.98, "isotope": "75As", "quadrupole_coupling_size_MHz": 18.0, "highest_NQR_line_MHz": 10.3}, "As2": {"Vzz_1e21_V_per_m2": 1.29, "asymmetry": 0.05, "Vzz_axis": "at 79° to its shortest bond (to Y)", "isotope": "75As", "quadrupole_coupling_size_MHz": 9.7, "highest_NQR_line_MHz": 4.85}, "S": {"Vzz_1e21_V_per_m2": -0.78, "asymmetry": 0.74, "isotope": "33S", "quadrupole_coupling_size_MHz": 1.3, "highest_NQR_line_MHz": 0.707}}}, "structure": {"cell": {"a": 17.901, "b": 4.088, "c": 8.259, "beta": 103.24}, "sites": [["Y", "4i", 0.1669, 0, 0.5854], ["Y", "4i", 0.1708, 0, 0.0839], ["Y", "4i", 0.4986, 0, 0.738], ["Sn", "2a", 0, 0, 0], ["As", "2c", 0, 0, 0.5], ["As", "4i", 0.333, 0, 0.1701], ["S", "4i", 0.3296, 0, 0.6594]], "relaxed_in": "r²SCAN", "starting_structure": "a calculated one from the Alexandria database"}, "ground_state": {"method": "r²SCAN", "program": "dft", "energy_above_hull_meV_per_atom": 44, "magnetic_order": "none"}, "notes_on_the_results": {"notes": ["By Löwdin's projections, As1's p orbital along the axis of Vzz holds 1.35 electrons, and the two across it 1.35 each on average; As2's p orbital along the axis of Vzz holds 1.36 electrons, and the two across it 1.36 each on average. These counts move charge from anions to cations, so they compare only between sites with like neighbours, and to about 0.03 electron. In our tests an imbalance of under 0.2 electron followed the gradient poorly.", "At Y1, Y2, Y3, Sn and S, a coarser mesh of k-points may change the gradient by up to a quarter, or by 0.04 × 10²¹ V/m² where it is small.", "Where the asymmetry is near 1, Vzz's sign and axis say little."]}, "run_times": {"this_property": ["r²SCAN single point with electric field gradients, 2 runs (12 atoms): 11 s (288 k-points) and 24 s (756 k-points) on 16 vCPUs (AMD EPYC).", "r²SCAN single point (12 atoms, 288 k-points): 15 s on 16 vCPUs (AMD EPYC).", "Together these used 13 vCPU-minutes."]}}